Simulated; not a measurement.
{"material": "amorphous SiO₂/largely crystalline HfO₂ with an oxide layer of 50% Ge and 50% Mo", "family": "dipole layers between amorphous silica and largely crystalline hafnia", "design": {"dopant": "Mo", "codopant": "Ge", "share": 50}, "added_cations_1e14_per_cm2": {"Ge": 3.63, "Mo": 3.63}, "method": "Learned potentials made this structure. NEP89 quenched the two films, and PET-MAD relaxed them, and then, with every mass set to 25 u, melted the middle of the stack at 5000 K, held it at 3200 K for 4.5 ps, cooled it to 1400 K in 9 ps and then to 100 K, and relaxed it. r²SCAN at 500 eV (PAW, Γ point, dipole correction) then relaxed it for up to 12 steps, towards 0.12 eV/Å. Atoms tagged 0 stayed where the potentials put them, and those tagged 2 moved as one body. The undoped stacks' and crystalline oxides' values were calculated beforehand in the DFT code, with the same PAW files. A threshold shift is the vacuum step of a blank, which is the same stack with a layer of HfO₂, less this stack's.", "check_against_measurements": "This method missed its check: for six elements, differences between mean shifts were 0.32 V off, where 0.25 was allowed and predicting no change gives 0.44. That supports a large change's direction, and not its size. The other quantities are unchecked. No measured shift was compared for Ge. No measured shift was compared for Mo.", "limits": "There is no silicon channel, gate metal or fixed charge, and the layer was put at the interface by hand. The potentials have no explicit long-range electrostatics. PET-MAD's energies favour large dipoles more than r²SCAN's do, so it probably exaggerates differences between layers. The slab's free faces can set its gap. The melt's height is fixed by an assumed volume for each oxide, which the added thickness mostly repeats.", "note": "This is one small glass. Its step scatters from glass to glass by 0.6 to 1.2 V, depending on the layer, so only the mean of many is a prediction. A state's shares are as the DFT code divides it among the atoms, and another division would give other shares.", "zero_of_the_shifts": "The blank only adds HfO₂ to HfO₂, which should shift nothing, yet its vacuum step lies 0.26 ± 0.05 V from that of the stack with no layer, for an unknown cause. So the zero of these shifts is unsure by about that much, and those from the blank were mostly more negative than the measured ones.", "threshold_shift_of_all_cells_V": {"mean": -0.362, "standard_error": 0.067, "cells": 127, "mean_from_the_stack_with_no_layer": -0.097}, "r2SCAN": {"vacuum_step_hafnia_less_silica_eV": -0.501, "slab_gap_eV": 2.161, "highest_filled_state_shares": {"O": 0.96, "Si": 0.0, "Hf": 0.04, "Mo": 0.0, "Ge": 0.0}, "lowest_empty_state_shares": {"O": 0.35, "Si": 0.0, "Hf": 0.06, "Mo": 0.59, "Ge": 0.0}, "threshold_shift_V": -1.126, "largest_force_left_eV_per_angstrom": 0.111, "dopants": {"Ge": {"effective_coordination_number": 4.01, "oxygen_bond_angstrom": 1.75, "share_of_its_oxygens_on_Si": 0.73, "share_of_its_oxygens_on_Hf": 0.2}, "Mo": {"effective_coordination_number": 4.56, "oxygen_bond_angstrom": 1.844, "share_of_its_oxygens_on_Si": 0.05, "share_of_its_oxygens_on_Hf": 0.85}}, "Si_O_Si_bridges": 40, "oxygens_on_one_Si": 16, "O_O_bonds": 0}, "structure_from_the_learned_potentials": {"cell_angstrom": [10.5, 10.5, 30.0], "elements": "O O O Si O Si Si Si O O O O O O Si O Si Si O O O O O O Si O Si O O Si Si Si O Si O O O Si Si O O O O O O O O Si O O O Si O Si O O O O O O Si O Si O Si O Si O Si O Si O O O O O O O Hf O O O O O O Hf Hf Hf O Hf O Hf O O Hf O O O O O O O O O O Hf O O Hf O O O O Hf O Hf Hf O O O O Hf O Hf O O Hf O O O Hf Hf O O Hf Hf Hf Hf O Hf Hf O O Hf O O O O O Mo O O O Ge Ge Mo O O O O Mo O O O Ge O Mo O O O O Ge", "tags": "1010001111111110011110001100010101011111001110111010111000000010011100001121121121221222111112221212112112221122111122222121122111112122222122211111111111111111111111111111", "positions_angstrom": [[1.823, 7.493, 9.024], [4.009, 0.845, 5.758], [1.979, 3.246, 11.805], [4.506, 9.771, 5.873], [3.148, 3.468, 6.225], [2.521, 4.906, 6.822], [2.498, 6.032, 9.347], [9.046, 2.993, 9.257], [7.948, 1.092, 11.51], [1.75, 7.408, 15.463], [3.179, 1.038, 12.714], [1.582, 2.36, 14.266], [3.022, 6.58, 13.191], [0.192, 7.504, 12.771], [6.864, 2.23, 11.103], [4.399, 2.02, 8.118], [7.486, 9.611, 6.064], [4.599, 1.015, 9.449], [6.477, 2.892, 12.496], [3.109, 0.573, 9.993], [8.928, 9.36, 12.39], [7.993, 0.663, 5.923], [10.472, 0.589, 6.308], [8.596, 8.468, 5.65], [7.982, 0.093, 12.783], [6.238, 5.616, 10.888], [9.773, 7.464, 6.206], [3.448, 8.718, 5.162], [9.188, 4.302, 8.335], [3.807, 7.875, 12.642], [3.411, 1.947, 6.821], [9.713, 6.185, 12.849], [0.634, 7.739, 5.316], [0.76, 4.044, 11.08], [2.069, 1.305, 7.479], [4.036, 3.366, 13.545], [4.278, 8.7, 13.956], [10.348, 8.833, 11.876], [2.442, 6.181, 14.691], [10.325, 2.975, 10.273], [2.666, 6.396, 6.114], [0.243, 10.16, 8.703], [10.222, 8.27, 10.369], [3.015, 8.785, 11.596], [10.426, 4.87, 12.188], [9.349, 5.873, 6.133], [5.572, 10.15, 9.537], [2.682, 2.543, 13.086], [0.829, 10.153, 11.88], [8.902, 1.745, 8.201], [5.408, 1.926, 10.49], [9.834, 4.478, 6.847], [3.715, 6.296, 10.354], [5.641, 3.498, 13.691], [1.39, 5.083, 10.011], [1.863, 9.152, 7.002], [10.144, 7.732, 7.783], [6.03, 9.548, 5.291], [9.42, 3.087, 6.042], [0.948, 4.583, 6.996], [9.185, 1.55, 6.601], [3.348, 5.159, 8.179], [5.246, 6.732, 10.288], [7.209, 9.273, 7.627], [2.166, 7.961, 5.888], [7.676, 3.156, 10.077], [0.439, 8.457, 8.959], [8.426, 6.453, 11.877], [1.078, 0.036, 7.363], [4.611, 9.432, 7.471], [5.838, 8.989, 8.425], [5.655, 7.423, 8.814], [3.363, 9.343, 17.421], [0.125, 7.602, 21.11], [1.697, 4.315, 24.786], [4.15, 1.253, 17.154], [7.464, 8.955, 17.923], [4.136, 0.806, 24.836], [5.293, 9.869, 17.408], [8.913, 2.371, 19.565], [1.732, 2.568, 22.829], [10.123, 4.624, 18.711], [1.696, 0.815, 24.782], [6.949, 7.809, 24.787], [0.539, 0.903, 21.22], [5.574, 4.309, 23.313], [0.326, 4.312, 23.31], [8.242, 6.058, 24.41], [0.346, 4.212, 21.194], [7.261, 2.74, 20.689], [8.164, 4.673, 20.831], [9.842, 5.77, 20.312], [6.348, 5.022, 13.725], [4.139, 4.308, 24.837], [5.573, 0.807, 23.314], [9.387, 0.811, 24.838], [6.831, 7.432, 13.869], [1.734, 9.56, 22.828], [6.417, 9.578, 15.611], [9.39, 4.31, 24.836], [5.607, 4.204, 21.158], [8.158, 6.839, 19.498], [9.705, 2.563, 23.02], [0.594, 3.299, 16.678], [6.082, 2.938, 19.071], [8.24, 9.558, 24.412], [9.71, 9.563, 23.023], [4.457, 2.558, 23.023], [6.883, 9.61, 20.61], [3.512, 2.247, 20.228], [6.984, 6.06, 22.827], [9.708, 6.06, 23.017], [8.798, 9.766, 20.108], [2.187, 0.652, 17.698], [6.002, 7.834, 21.184], [7.871, 4.701, 15.335], [8.239, 2.56, 24.413], [4.459, 9.557, 23.02], [6.985, 9.554, 22.829], [6.948, 4.312, 24.783], [1.698, 7.809, 24.78], [5.644, 2.692, 17.098], [1.735, 6.057, 22.824], [8.268, 0.067, 16.149], [1.127, 2.084, 18.805], [4.459, 6.058, 23.02], [0.323, 0.813, 23.313], [8.173, 6.262, 16.746], [1.437, 9.738, 19.021], [9.282, 3.427, 14.654], [0.169, 9.524, 20.505], [1.479, 2.625, 20.697], [9.39, 7.808, 24.833], [5.192, 5.702, 19.153], [0.326, 7.809, 23.308], [5.577, 7.807, 23.313], [2.99, 6.057, 24.409], [2.989, 2.559, 24.411], [4.139, 7.807, 24.837], [6.617, 6.052, 20.567], [2.99, 9.556, 24.411], [6.982, 2.558, 22.83], [6.946, 0.808, 24.783], [1.636, 8.311, 17.193], [6.378, 0.949, 21.168], [9.509, 1.218, 17.214], [5.45, 9.806, 19.298], [3.756, 5.691, 15.545], [10.409, 7.548, 18.304], [4.553, 6.067, 17.244], [8.258, 3.538, 17.089], [6.252, 2.954, 15.087], [9.278, 8.726, 16.217], [2.519, 10.454, 11.528], [6.002, 8.935, 14.071], [9.694, 2.924, 17.97], [2.95, 6.637, 17.84], [5.238, 7.602, 11.762], [1.188, 10.149, 16.432], [9.07, 5.928, 14.3], [4.191, 3.86, 19.73], [6.434, 10.088, 12.854], [1.353, 5.011, 14.486], [3.911, 3.816, 17.944], [0.488, 3.551, 14.953], [2.804, 4.684, 20.325], [8.696, 7.697, 17.592], [5.927, 4.818, 16.726], [5.33, 7.591, 17.034], [6.743, 0.999, 17.147], [8.42, 0.592, 14.266], [6.803, 6.314, 12.478]]}, "structure_after_r2SCAN": {"cell_angstrom": [10.5, 10.5, 30.0], "elements": "O O O Si O Si Si Si O O O O O O Si O Si Si O O O O O O Si O Si O O Si Si Si O Si O O O Si Si O O O O O O O O Si O O O Si O Si O O O O O O Si O Si O Si O Si O Si O Si O O O O O O O Hf O O O O O O Hf Hf Hf O Hf O Hf O O Hf O O O O O O O O O O Hf O O Hf O O O O Hf O Hf Hf O O O O Hf O Hf O O Hf O O O Hf Hf O O Hf Hf Hf Hf O Hf Hf O O Hf O O O O O Mo O O O Ge Ge Mo O O O O Mo O O O Ge O Mo O O O O Ge", "tags": "1010001111111110011110001100010101011111001110111010111000000010011100001121121121221222111112221212112112221122111122222121122111112122222122211111111111111111111111111111", "positions_angstrom": [[1.864, 7.524, 9.004], [4.009, 0.845, 5.758], [2.114, 3.342, 11.721], [4.506, 9.771, 5.873], [3.148, 3.468, 6.225], [2.521, 4.906, 6.822], [2.537, 6.066, 9.346], [9.072, 3.002, 9.265], [8.095, 1.197, 11.477], [2.07, 7.678, 15.517], [3.256, 1.164, 12.697], [1.754, 2.609, 14.218], [3.285, 6.734, 13.281], [0.351, 7.612, 12.731], [6.937, 2.279, 11.105], [4.399, 2.02, 8.118], [7.486, 9.611, 6.064], [4.649, 1.046, 9.459], [6.615, 2.972, 12.498], [3.159, 0.623, 9.996], [9.023, 9.439, 12.405], [7.993, 0.663, 5.923], [10.472, 0.589, 6.308], [8.596, 8.468, 5.65], [8.168, 0.245, 12.788], [6.301, 5.736, 10.947], [9.773, 7.464, 6.206], [3.448, 8.718, 5.162], [9.188, 4.302, 8.335], [3.966, 8.066, 12.69], [3.411, 1.947, 6.821], [9.877, 6.294, 12.84], [0.634, 7.739, 5.316], [0.827, 4.103, 11.07], [2.069, 1.305, 7.479], [4.214, 3.5, 13.483], [4.478, 8.933, 13.96], [10.432, 8.924, 11.85], [2.701, 6.393, 14.79], [10.347, 3.038, 10.299], [2.666, 6.396, 6.114], [0.243, 10.16, 8.703], [10.259, 8.304, 10.368], [3.03, 8.9, 11.702], [10.59, 4.941, 12.243], [9.349, 5.873, 6.133], [5.598, 10.167, 9.523], [2.841, 2.702, 13.03], [0.862, 10.279, 11.79], [8.902, 1.745, 8.201], [5.478, 1.935, 10.51], [9.834, 4.478, 6.847], [3.75, 6.311, 10.366], [5.822, 3.636, 13.693], [1.387, 5.146, 9.97], [1.863, 9.152, 7.002], [10.144, 7.732, 7.783], [6.03, 9.548, 5.291], [9.42, 3.087, 6.042], [0.948, 4.583, 6.996], [9.185, 1.55, 6.601], [3.348, 5.159, 8.179], [5.267, 6.802, 10.325], [7.209, 9.273, 7.627], [2.166, 7.961, 5.888], [7.684, 3.211, 10.038], [0.462, 8.463, 8.95], [8.581, 6.511, 11.861], [1.078, 0.036, 7.363], [4.611, 9.432, 7.471], [5.838, 8.989, 8.425], [5.655, 7.423, 8.814], [3.682, 9.654, 17.488], [0.526, 7.952, 21.125], [2.157, 4.681, 24.816], [4.466, 1.558, 17.207], [7.827, 9.268, 17.918], [4.596, 1.172, 24.866], [5.613, 10.16, 17.437], [9.287, 2.649, 19.614], [2.192, 2.934, 22.859], [10.478, 4.898, 18.723], [2.156, 1.181, 24.812], [7.409, 8.175, 24.816], [0.964, 1.266, 21.258], [6.034, 4.675, 23.342], [0.785, 4.677, 23.34], [8.702, 6.424, 24.44], [0.782, 4.588, 21.205], [7.668, 3.082, 20.714], [8.573, 5.024, 20.84], [10.252, 6.106, 20.308], [6.55, 5.146, 13.711], [4.599, 4.674, 24.866], [6.033, 1.173, 23.343], [9.846, 1.176, 24.868], [6.946, 7.593, 13.813], [2.194, 9.925, 22.858], [6.705, 9.78, 15.614], [9.849, 4.676, 24.866], [6.028, 4.55, 21.188], [8.542, 7.179, 19.503], [10.165, 2.928, 23.05], [0.938, 3.484, 16.687], [6.457, 3.252, 19.105], [8.7, 9.923, 24.442], [10.17, 9.929, 23.052], [4.917, 2.923, 23.053], [7.276, 9.963, 20.63], [3.914, 2.569, 20.275], [7.444, 6.426, 22.857], [10.168, 6.426, 23.047], [9.185, 10.1, 20.137], [2.497, 0.979, 17.709], [6.435, 8.183, 21.209], [8.075, 4.943, 15.401], [8.699, 2.926, 24.443], [4.918, 9.922, 23.05], [7.445, 9.92, 22.859], [7.408, 4.678, 24.813], [2.158, 8.174, 24.81], [5.954, 2.97, 17.148], [2.194, 6.422, 22.854], [8.581, 0.316, 16.159], [1.484, 2.413, 18.855], [4.919, 6.423, 23.05], [0.782, 1.179, 23.343], [8.471, 6.567, 16.749], [1.718, 10.059, 19.013], [9.504, 3.652, 14.72], [0.545, 9.887, 20.574], [1.893, 2.975, 20.725], [9.85, 8.174, 24.862], [5.59, 6.027, 19.168], [0.785, 8.175, 23.338], [6.037, 8.173, 23.343], [3.449, 6.423, 24.438], [3.448, 2.925, 24.441], [4.598, 8.173, 24.866], [7.019, 6.4, 20.591], [3.45, 9.922, 24.44], [7.442, 2.924, 22.86], [7.405, 1.174, 24.813], [1.956, 8.632, 17.225], [6.787, 1.301, 21.195], [9.779, 1.491, 17.243], [5.839, 10.15, 19.316], [4.01, 5.886, 15.644], [10.764, 7.777, 18.294], [4.853, 6.336, 17.312], [8.588, 3.833, 17.145], [6.425, 3.136, 15.104], [9.663, 9.014, 16.233], [2.565, 10.566, 11.545], [6.201, 9.13, 14.103], [10.044, 3.202, 17.999], [3.28, 6.96, 17.901], [5.296, 7.79, 11.691], [1.542, 10.459, 16.424], [9.244, 6.136, 14.306], [4.607, 4.175, 19.796], [6.606, 10.301, 12.9], [1.551, 5.282, 14.591], [4.266, 4.155, 18.012], [0.712, 3.789, 14.982], [3.26, 5.034, 20.429], [9.05, 7.981, 17.595], [6.266, 5.084, 16.711], [5.63, 7.85, 17.043], [7.048, 1.27, 17.117], [8.681, 0.771, 14.235], [6.964, 6.427, 12.48]]}, "run_times": ["melt and quench of 2 cells with the learned potential PET-MAD, 64 runs (172 atoms): 2,213 to 8,244 s each on 4 vCPUs (AMD EPYC, Intel Xeon).", "r²SCAN relaxation, 128 runs (172 atoms): 115 to 1,035 s each on 16 vCPUs (AMD EPYC, Intel Xeon).", "HSE06 single point, 4 runs (172 atoms): 483 to 725 s each on 16 vCPUs (AMD EPYC, Intel Xeon)."]}